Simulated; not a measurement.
{"formula": "Ba3SiN3H", "space_group": "Cmce", "property": "spin–orbit splittings at the band edges", "method": {"name": "r²SCAN with spin–orbit coupling", "program": "dft", "known_error": "In our tests on 11 semiconductors with no atom heavier than tellurium, r²SCAN's split-off energies were typically 5% under the measured ones (in Carrier and Wei, arXiv:cond-mat/0403409), while its gaps are usually too narrow, and its spin splittings have had only one test against measurement (Sakano et al., arXiv:1205.3005)."}, "notes": ["The bands, and so the gap, were made self-consistent with spin–orbit coupling, with no atom moved.", "The crystal has an inversion, which with time reversal keeps every level twofold, so no band's spins are split.", "Coordinates of k are in the reciprocal axes of the conventional cell.", "The remaining notes are on the crystal's structure and ground state.", "The gap in r²SCAN is typically 20 to 30% too narrow, by our tests."], "values": {"r²SCAN_gap_without_the_coupling_eV": 1.7, "r²SCAN_gap_with_the_coupling_eV": 1.7, "valence_top_at": "near k = (0, 0.58, 0)", "conduction_bottom_at": "near k = (0.25, 1, 0)", "valence_spin_splitting_meV": 0, "valence_spin_splitting_coefficient_α_eV_Å": 0, "conduction_spin_splitting_meV": 0, "conduction_spin_splitting_coefficient_α_eV_Å": 0}, "structure": {"cell": {"a": 5.649, "b": 11.815, "c": 18.027}, "sites": [["Ba", "8f", 0, 0.0621, 0.136], ["Ba", "8f", 0, 0.14, 0.5247], ["Ba", "8f", 0, 0.2466, 0.8179], ["Si", "8f", 0, 0.0629, 0.6932], ["N", "8e", 0.25, 0.4639, 0.25], ["N", "8f", 0, 0.0272, 0.3844], ["N", "8f", 0, 0.2082, 0.6663], ["H", "8f", 0, 0.1361, 0.9701]], "relaxed_in": "r²SCAN", "starting_structure": "a guess, made by putting other elements into another crystal's structure, and relaxing or resizing it with learned potentials"}, "ground_state": {"method": "r²SCAN", "program": "dft", "energy_above_hull_meV_per_atom": 0, "magnetic_order": "none"}, "notes_on_the_results": {"notes": ["Without the coupling, neither edge is a threefold level that lies clear of the other bands, so no split-off energy is given."]}, "run_times": {"this_property": ["r²SCAN+SOC single point with band energies (32 atoms, 16 k-points, with a search for the band edges over many further k-points): 23 s on 16 vCPUs (AMD EPYC)."]}}